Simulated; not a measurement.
{"formula": "Cu2MnAlSe4", "space_group": "I-4", "property": "band gap", "method": {"name": "HSE06, without phonons or spin–orbit coupling", "program": "dft", "known_error": "In our tests HSE06 and r²SCAN disagreed on which magnets are half-metals, as on Co₂MnSi and Co₂FeSi, and we have no test of one spin's gap against measurement."}, "notes": ["HSE06 exaggerates a metal's splitting of the spins, and can make a half-metal of one that really has no such gap, or no moments.", "The calculation keeps the crystal's symmetry, so it could miss a gap that needs orbitals or charges to order, or atoms to pair.", "The remaining notes are on the crystal's structure and ground state.", "Without a U, r²SCAN can turn an insulating sulfide or selenide with moments into a metal, as r²SCAN did GaV₄S₈ in our tests, though most such metals had no gap in HSE06 either.", "r²SCAN can give a metal moments that are too large, or that the real one lacks, and can choose the wrong order."], "caution": "The crystal's structure or ground state is in some doubt; see the notes after the results.", "values": {"band_gap_eV": 0.0, "gap_of_one_spin_eV": 3.12}, "structure": {"cell": {"a": 5.587, "c": 11.284}, "sites": [["Cu", "2a", 0, 0, 0], ["Cu", "2c", 0, 0.5, 0.25], ["Mn", "2b", 0, 0, 0.5], ["Al", "2d", 0, 0.5, 0.75], ["Se", "8g", 0.2437, 0.2426, 0.1282]], "relaxed_in": "r²SCAN", "starting_structure": "a calculated one, made by putting other elements into a structure from the Materials Project or the Crystallography Open Database and relaxing it with the learned potential PET-OMat"}, "ground_state": {"method": "r²SCAN", "program": "dft", "energy_above_hull_meV_per_atom": 8, "band_gap_eV": 0.0, "magnetic_order": "ferromagnetic"}, "notes_on_the_results": {"notes": ["It is a half-metal in HSE06: the minority spin has a gap of 3.12 eV, with the Fermi level about 0.5 eV above the gap's lower edge.", "In r²SCAN it is a half-metal too.", "The remaining notes are on the crystal's structure and ground state.", "The Mn ions lie on a symmetry axis and, by a rough count from the net moment, may have their d level partly filled. Uniform strains that split it led to no clearly lower state, but no run started from a Jahn–Teller distortion that alternates from ion to ion. So r²SCAN could have missed a gap that needs such a distortion, or an order of the orbitals or charges."]}, "run_times": {"this_property": ["HSE06 single point with band energies, 2 runs (8 atoms, 75 k-points, bands at 8 k-points, spin-polarised): 4.2 min each on 16 vCPUs (AMD EPYC).", "PBEsol+U single point, 2 runs (8 atoms, 16 k-points, spin-polarised): 8 to 10 s each on 4 vCPUs (AMD EPYC).", "PBEsol+U search for the lowest filling of the orbitals (8 atoms, 16 k-points, spin-polarised, light settings): 6 s on 4 vCPUs (AMD EPYC).", "Together these used 2.3 vCPU-hours."]}}